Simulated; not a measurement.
{"formula": "RbBi2Br7", "space_group": "P-1", "property": "electric field gradients and quadrupole couplings", "method": {"name": "r²SCAN+rVV10", "program": "dft", "known_error": "In our tests on 74 crystals, 83 quadrupole couplings of various elements lay typically 10% from the measured ones, and within 25% four times in five, though small ones can be far off."}, "notes": ["The gradients are for atoms at rest. Vzz is the tensor's principal value of largest size. A coupling is the size of eQVzz/h, for the isotope's tabulated quadrupole moment Q (Stone, IAEA, INDC(NDS)-0833, 2021, and for Bi arXiv:2503.19488). A site's number counts its element's sites in the structure's order. The gradients are calculated with harder PAW data than usual, which can change the gradients at elements other than Bi by about a tenth.", "Spin–orbit coupling is left out, which can move the gradients at and beside Bi. In our tests it moved some heavy elements' by next to nothing, and Bi's in Bi₂Se₃ by over half.", "The remaining notes are on the crystal's structure and ground state.", "Without spin–orbit coupling, the gap in r²SCAN+rVV10 of a compound of Pb, Bi or Po can be far wider than the real one, as it is in PbTe and Bi₂Te₃.", "With spin–orbit coupling a gap in r²SCAN+rVV10 is usually too narrow, so it needn't be nearer the real one than the gap without."], "caution": "Some of these results are doubtful; see the notes after them.", "values": {"sites": {"Rb": {"Vzz_1e21_V_per_m2": 0.73, "asymmetry": 0.77, "isotope": "87Rb", "quadrupole_coupling_size_MHz": 2.37, "highest_NQR_line_MHz": 1.3}, "Bi1": {"Vzz_1e21_V_per_m2": -22.2, "asymmetry": 0.23, "Vzz_axis": "towards a neighbouring Br", "isotope": "209Bi", "quadrupole_coupling_size_MHz": 226, "highest_NQR_line_MHz": 37.6}, "Bi2": {"Vzz_1e21_V_per_m2": -25.4, "asymmetry": 0.2, "Vzz_axis": "towards a neighbouring Br", "isotope": "209Bi", "quadrupole_coupling_size_MHz": 260, "highest_NQR_line_MHz": 43.1}, "Br1": {"Vzz_1e21_V_per_m2": 20.4, "asymmetry": 0.82, "isotope": "79Br", "quadrupole_coupling_size_MHz": 152, "highest_NQR_line_MHz": 84.2}, "Br2": {"Vzz_1e21_V_per_m2": 22.0, "asymmetry": 0.86, "isotope": "79Br", "quadrupole_coupling_size_MHz": 164, "highest_NQR_line_MHz": 91.7}, "Br3": {"Vzz_1e21_V_per_m2": 35.1, "asymmetry": 0.14, "isotope": "79Br", "quadrupole_coupling_size_MHz": 262, "highest_NQR_line_MHz": 132}, "Br4": {"Vzz_1e21_V_per_m2": -20.3, "asymmetry": 0.15, "isotope": "79Br", "quadrupole_coupling_size_MHz": 152, "highest_NQR_line_MHz": 76.1}, "Br5": {"Vzz_1e21_V_per_m2": 35.8, "asymmetry": 0.12, "isotope": "79Br", "quadrupole_coupling_size_MHz": 267, "highest_NQR_line_MHz": 134}, "Br6": {"Vzz_1e21_V_per_m2": 28.6, "asymmetry": 0.31, "isotope": "79Br", "quadrupole_coupling_size_MHz": 213, "highest_NQR_line_MHz": 108}, "Br7": {"Vzz_1e21_V_per_m2": 23.7, "asymmetry": 0.96, "isotope": "79Br", "quadrupole_coupling_size_MHz": 177, "highest_NQR_line_MHz": 101}}}, "structure": {"cell": {"a": 7.459, "b": 9.521, "c": 10.451, "alpha": 75.66, "beta": 84.46, "gamma": 76.63}, "sites": [["Rb", "2i", 0.1072, 0.1397, 0.1963], ["Bi", "2i", 0.1897, 0.292, 0.5663], ["Bi", "2i", 0.3715, 0.643, 0.1224], ["Br", "2i", -0.0057, 0.7809, 0.1599], ["Br", "2i", 0.135, 0.6244, 0.5713], ["Br", "2i", 0.2263, 0.0092, 0.5561], ["Br", "2i", 0.2481, 0.4881, 0.947], ["Br", "2i", 0.382, 0.876, 0.9208], ["Br", "2i", 0.3872, 0.3417, 0.328], ["Br", "2i", 0.4541, 0.7987, 0.2986]], "relaxed_in": "r²SCAN+rVV10", "starting_structure": "a calculated one from the Materials Project"}, "ground_state": {"method": "r²SCAN+rVV10", "program": "dft", "energy_above_hull_meV_per_atom": 6, "magnetic_order": "none"}, "notes_on_the_results": {"notes": ["By Löwdin's projections, Bi1's p orbital along the axis of Vzz holds 0.71 electrons, and the two across it 0.66 each on average; Bi2's p orbital along the axis of Vzz holds 0.71 electrons, and the two across it 0.66 each on average. These counts move charge from anions to cations, so they compare only between sites with like neighbours, and to about 0.03 electron. In our tests an imbalance of under 0.2 electron followed the gradient poorly.", "Where the asymmetry is near 1, Vzz's sign and axis say little."]}, "run_times": {"this_property": ["r²SCAN+rVV10 single point with electric field gradients (20 atoms, 60 k-points, 800 eV cutoff): 76 s on 16 vCPUs (AMD EPYC).", "r²SCAN+rVV10 single point (20 atoms, 60 k-points): 24 s on 16 vCPUs (AMD EPYC).", "Together these used 27 vCPU-minutes."]}}